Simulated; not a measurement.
{"formula": "Cs2Hg3ZnF12", "space_group": "R-3m", "property": "band gap", "method": {"name": "HSE06, without phonons or spin–orbit coupling", "program": "dft", "known_error": "In our tests HSE06 left no gap in two magnets that are measured to have one of about 1 eV or more."}, "notes": ["The calculation keeps the crystal's symmetry, so it could miss a gap that needs orbitals or charges to order, or atoms to pair.", "The remaining notes are on the crystal's structure and ground state.", "Without a U, r²SCAN can turn an insulating oxide or halide with moments into a metal.", "r²SCAN can give a metal moments that are too large, or that the real one lacks, and can choose the wrong order."], "caution": "The crystal's structure or ground state is in some doubt; see the notes after the results.", "structure": {"cell": {"a": 7.963, "c": 18.746}, "sites": [["Cs", "6c", 0, 0, 0.3571], ["Hg", "9d", 0.5, 0, 0.5], ["Zn", "3a", 0, 0, 0], ["F", "18h", 0.1194, 0.8806, 0.9429], ["F", "18h", 0.1327, 0.8673, 0.2069]], "relaxed_in": "r²SCAN", "starting_structure": "a calculated one from the Alexandria database"}, "values": {"band_gap_eV": 0.0, "sizes_of_the_largest_moments_within_atomic_spheres_μB": {"Hg": 0.2, "F": 0.12}}, "ground_state": {"method": "r²SCAN", "program": "dft", "energy_above_hull_meV_per_atom": 35, "band_gap_eV": 0.0, "band_gap_with_spin_orbit_eV": 0.0, "magnetic_order": "antiferromagnetic", "kind_of_order_is_decided_in_this_method": false}, "notes_on_the_results": {"notes": ["The remaining notes are on the crystal's structure and ground state.", "The magnetic order is undecided, since the lowest states are too close to rank with confidence.", "The ground state's Fermi level lies about 0.3 eV below a gap of about 2.7 eV, with 4 holes between them for every 36 atoms."]}, "run_times": {"this_property": ["HSE06 single point with band energies (36 atoms, 25 k-points, bands at 6 k-points, spin-polarised): 4.8 min on 32 vCPUs (Intel Xeon)."]}}